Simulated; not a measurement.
{"formula": "MgGeO3", "space_group": "C2/c", "property": "pair of antisites", "of": {"defect": "Ge and Mg on each other's sites", "charge": 0}, "method": {"name": "r²SCAN supercell, relaxed in a fixed cell", "program": "dft", "known_error": "It wasn't checked against measurement; in seven tests a larger cell changed it by up to 0.34 eV, and may change it by more where the two atoms aren't neighbours or leave their sites."}, "notes": ["Two nearby atoms of unlike elements, from among Ge and Mg, were exchanged in a supercell of 80 atoms that repeats every 10.0 Å, and all atoms were relaxed in the fixed cell.", "Only the neutral defect was calculated, though in a crystal with a gap a charged one may cost less.", "An element's sites are numbered in the order in which the structure lists them.", "The remaining notes are on the crystal's structure and ground state.", "The gap in r²SCAN is typically 20 to 30% too narrow, by our tests."], "structure": {"cell": {"a": 9.603, "b": 8.932, "c": 5.162, "beta": 100.84}, "sites": [["Mg", "4e", 0, 0.0925, 0.25], ["Mg", "4e", 0, 0.7304, 0.25], ["Ge", "8f", 0.1997, 0.4052, 0.29], ["O", "8f", 0.116, 0.0904, 0.6309], ["O", "8f", 0.1172, 0.2566, 0.1182], ["O", "8f", 0.1389, 0.4302, 0.5982]], "relaxed_in": "r²SCAN", "starting_structure": "a measured one from the Crystallography Open Database"}, "values": {"energy_to_exchange_two_nearby_atoms_eV": 2.24}, "ground_state": {"method": "r²SCAN", "program": "dft", "energy_above_hull_meV_per_atom": 0, "magnetic_order": "none"}, "notes_on_the_results": {"notes": ["The cheapest pair is Ge–Mg1 (3.37 Å), whose exchange takes 2.24 eV.", "The mean distance to the atoms that were nearest to each site goes from 1.77 to 1.93 Å with Mg on Ge's site and from 2.08 to 1.93 Å with Ge on Mg1's site.", "The crystal's gap in r²SCAN is 3.45 eV, and the swap leaves no level deep in it, and no free electrons or holes. Its filled levels lie up to about 0.3 eV above the valence band.", "A learned potential (PET-OMat) gave DFT its first guesses, and found no other low minimum by pushing the atoms around this pair, leaving aside any in which it goes back. Also relaxed: Ge–Mg2 (3.30 Å), 0.50 eV higher; Ge–Mg2 (3.32 Å), 1.04 eV higher. Further pairs were relaxed only with that potential, which puts Ge–Mg2 (3.53 Å) and Ge–Mg2 (3.46 Å) higher, though it can misrank them."]}, "run_times": {"this_property": ["The learned potential PET-OMat, relaxations of a supercell with an antisite pair (80 atoms, 5 defect positions): 78 s on 16 vCPUs (AMD EPYC).", "r²SCAN relaxation in a fixed cell, 4 runs (80 atoms, 8 k-points): from 62 s (4 steps) to 94 s (5 steps) on 16 vCPUs (AMD EPYC), summing to 5.5 min.", "r²SCAN single point, 7 runs (80 atoms): from 63 s (3×3×3 k-mesh) to 2.9 min (8 k-points, spin-polarised) on 16 vCPUs, summing to 11 min.", "r²SCAN single point, 2 runs (20 atoms): 16 s (108 k-points) and 16 s (32 k-points) on 4 vCPUs (Intel Xeon).", "Together these used 4.9 vCPU-hours.", "Its runs, timed or not, include those on the perfect crystal."]}}